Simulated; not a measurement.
{"formula": "Cu2ZnGeSe2S2", "space_group": "Pmn2_1", "property": "point defect", "of": {"defect": "F on S's site", "site": ["S", "2a", 0, 0.3431, 0.1126]}, "method": {"name": "DD-RSH-CAM supercell at one k-point, with the atoms held where r²SCAN left them after a search in PBEsol, and corrected for its size", "program": "VASP 6.6.1, with our DFT code for the band gap and the permittivities, and pydefect 0.10.1 for the correction", "known_error": "Seventeen donors' levels were 0.19 eV from measured ones on average, but the six deeper than 0.1 eV were 0.4 off and the worst 1.7."}, "notes": ["Charges from +1 to −1 were calculated, in a supercell of 64 atoms whose images lie 12.0 Å apart. There, at one mean-value k-point, away from Γ, VASP relaxed twelve defect structures with PBEsol, and then, with r²SCAN, the best at each charge that the defect held. A relaxation stops, often at its first step in the second functional, once it is predicted to gain under 4 meV more in the first or 8 meV in the second, and that gain is counted. One that runs out of steps may have up to 50 meV left. The size correction (after Kumagai and Oba) uses a static permittivity of 10.4 to 11.2 by axis. Of two sites it is on the one that is lowest at a charge of +1, by 0.11 eV in PBEsol. Its other charges were started only there, and on another site its levels may differ.", "Only the nearest neighbours are listed, so longer bonds may be left out.", "The remaining notes are on the crystal's structure and ground state.", "r²SCAN puts Cu's and Ag's filled d levels too high, so such a compound's gap is typically 0.6 to 1.1 eV too narrow, and can close."], "caution": "Some of these results are doubtful; see the notes after them.", "structure": {"cell": {"a": 7.672, "b": 6.646, "c": 6.309}, "sites": [["Cu", "4b", 0.249, 0.1895, 0], ["Zn", "2a", 0, 0.3541, 0.485], ["Ge", "2a", 0, 0.6616, 0.9889], ["Se", "4b", 0.2479, 0.8385, 0.1195], ["S", "2a", 0, 0.3431, 0.1126], ["S", "2a", 0, 0.6768, 0.6288]], "relaxed_in": "r²SCAN", "starting_structure": "a calculated one from the Materials Project"}, "values": {"host_band_gap_eV": 1.99, "stable_charges": [1, -1], "transition_levels": [{"charges": "+1/-1", "above_valence_band_eV": 1.13, "below_conduction_band_eV": 0.86}]}, "ground_state": {"method": "r²SCAN", "program": "our DFT code", "energy_above_hull_meV_per_atom": 7, "magnetic_order": "none"}, "notes_on_the_results": {"notes": ["VASP then ran DD-RSH-CAM on three of the defect's structures and on the perfect cell, with the atoms held. Those are the states that were stable in r²SCAN or might become so, and the hybrid hasn't tested any other charge. The valence-band top is the perfect cell's highest level, moved by r²SCAN's step from its k-point to the true top, and the gap of 2.0 eV is DD-RSH-CAM's by our DFT code. DD-RSH-CAM's share of exact exchange falls from 100% at short range to 12% at long range, which is the inverse of the crystal's electronic permittivity, and is half way between at 0.4 Å. In our tests DD-RSH-CAM gives Cu₂O its measured gap, but makes those of CuCl, CuBr and CuI 0.5 to 0.8 eV too wide.", "As the Fermi level rises through the gap, the defect's charge goes from +1 to −1. (+1/−1) lies 1.13 eV above the valence-band top and 0.86 eV below the conduction-band bottom. It takes more than one electron at once (negative U), and there the charge 0 lies 0.38 eV higher.", "Counting from the valence-band top, the study from r²SCAN's energies, in HSE06's gap of 1.5 eV, has (+1/−1) at 0.73 eV. That puts (+1/−1) 0.72 eV below HSE06's conduction-band bottom.", "At a charge of +1, it has 1 Ge at 1.89 Å and 1 Zn at 2.15 Å, where S had 1 Ge at 2.26 Å, 2 Cu at 2.28 Å and 1 Zn at 2.35 Å (of which 2 Cu are now 3.35 Å away), and lies 0.7 Å off the site. At a charge of −1, it has 1 Zn at 1.97 Å and 2 Cu at 2.26 Å, where S had 1 Ge at 2.26 Å, 2 Cu at 2.28 Å and 1 Zn at 2.35 Å (of which 1 Ge is now 2.81 Å away), and lies 0.9 Å off the site.", "At a charge of +1, DD-RSH-CAM leaves a force of 0.9 eV/Å, net of any in the perfect cell, on an atom, so that state might gain up to some tenths of an eV by relaxing.", "The remaining notes are on the crystal's structure and ground state.", "Learned potentials relaxed some other structures of this formula and put them higher, and DFT didn't calculate them, so one may still be lower."]}, "run_times": {"this_property": ["Our DFT code, r²SCAN DFPT permittivity and Born charges with their ground state (16 atoms, 120 k-points, further k-points of its own for the field's response): 2.3 min on 16 vCPUs (AMD EPYC).", "Our DFT code, RPA@r²SCAN dielectric matrix at one q-point with its ground state (16 atoms, 2 k-points, 1,342 empty bands, 150 eV screening cutoff): 44 s on 16 vCPUs (Intel Xeon).", "Our DFT code, DD-RSH-CAM single point (16 atoms, 54 k-points): 5.5 min on 16 vCPUs (Intel Xeon).", "Our DFT code, r²SCAN single point (16 atoms, 36 k-points): 24 s on 4 vCPUs (Intel Xeon Platinum 8488C).", "Our DFT code, HSE06 single point (16 atoms, 54 k-points): 2.1 min on 16 vCPUs (Intel Xeon).", "Our DFT code, r²SCAN single point with band energies (16 atoms, 64 k-points, bands at 4 k-points): 47 s on 4 vCPUs (Intel Xeon Platinum 8259CL).", "Our DFT code, r²SCAN DFPT Γ-point phonons, permittivity and Born charges with their ground state (16 atoms, 120 k-points, further k-points of its own for the field's response): 3.0 min on 16 vCPUs (AMD EPYC).", "pydefect, finite-size charge corrections, 16 runs: 2 to 3 s each on 4 vCPUs (AMD EPYC), summing to 37 s.", "Its runs, timed or not, include those on the perfect crystal, and the semilocal search for the defect's structures."]}}